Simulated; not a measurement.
{"formula": "Sr2SmCu2GaO7", "space_group": "Ima2", "property": "effective masses", "method": {"name": "r²SCAN without spin–orbit coupling or phonons, as the bare bands' conductivity masses, averaged over each edge's carriers at 300 K", "program": "Our DFT code and BoltzTraP2 26.3.1", "known_error": "We have no test on magnets, whose masses depend strongly on the functional."}, "notes": ["A carrier's mass is the harmonic mean over directions.", "The distance to the next band is the least at one k-point, among the states within 0.1 eV of the edge.", "Real 4f levels, which are left out, can lie within the gap, and then take the place of a band edge.", "The moments are held in their order, which a real crystal may have lost at 300 K. Another order, even of nearly the same energy, can halve or double a heavy mass.", "Values are capped at 50 mₑ. A heavier mass is only rough, and the interpolation's noise can make it far too light.", "Coordinates of k are in the reciprocal axes of the conventional cell.", "The remaining notes are on the crystal's structure and ground state.", "Sm is calculated as trivalent, with its 4f electrons held in the core, so their moment and levels are left out. Its PAW file is pslibrary's, regenerated with an added f projector that was set by agreement with VASP.", "Sm's empty 4f level may really lie below the conduction band, and narrow the gap.", "r²SCAN can choose the wrong magnetic order, or give one to a crystal that really has none."], "caution": "Some of these results are doubtful; see the notes after them.", "values": {"electron_mass_mₑ": 1.0, "electron_masses_by_direction_mₑ": {"along c": 0.68, "along b": 0.68, "along a": 37}, "electron_density_of_states_mass_mₑ": 2.0, "effective_density_of_conduction_states_at_300_K_per_cm3": 7.2e+19, "conduction_bottom_at": "zone-boundary point k = (0, 0.5, 0.5)", "distance_to_the_next_conduction_band_of_its_spin_eV": 0.0, "hole_mass_mₑ": 0.6, "hole_masses_by_direction_mₑ": {"along b": 0.33, "along c": 0.5, "along a": "over 50"}, "hole_density_of_states_mass_mₑ": 2.2, "effective_density_of_valence_states_at_300_K_per_cm3": 8.4e+19, "valence_top_at": "zone-boundary point k = (0.5, 0.5, 0)", "distance_to_the_next_valence_band_of_its_spin_eV": 0.0}, "structure": {"cell": {"a": 22.964, "b": 5.505, "c": 5.402}, "sites": [["Sr", "8c", 0.1517, 0.0165, 0], ["Sm", "4a", 0, 0, 0.003], ["Cu", "8c", 0.0737, 0.5009, 0.0033], ["Ga", "4b", 0.25, 0.5702, 0.9622], ["O", "4b", 0.25, 0.6208, 0.6146], ["O", "8c", 0.0644, 0.248, 0.2516], ["O", "8c", 0.0668, 0.7508, 0.7543], ["O", "8c", 0.1767, 0.0442, 0.5261]], "relaxed_in": "r²SCAN", "starting_structure": "a calculated one from the Materials Project"}, "ground_state": {"method": "r²SCAN", "program": "our DFT code", "energy_above_hull_meV_per_atom": 0, "magnetic_order_without_4f_moments": "antiferromagnetic"}, "notes_on_the_results": {"notes": ["Holes, whose edge lies at the zone-boundary point k = (0.5, 0.5, 0): 0.33 mₑ along b, 0.50 along c and over 900 along a, with a harmonic mean of 0.60. Their density-of-states mass, with all bands and valleys, is 2.24 mₑ. Two bands of one spin meet at the edge.", "The gap of these bands, 0.45 eV, is well under HSE06's, 2.73, but HSE06 can overstate the gaps of such compounds, so either may be the nearer.", "The remaining notes are on the crystal's structure and ground state.", "Without a U, the gap in r²SCAN of a compound with moments on an open d shell can be several times too narrow."]}, "run_times": {"this_property": ["Our DFT code, r²SCAN single point with band energies, 7 runs (26 atoms, 147 k-points, spin-polarised): from 65 s (bands at 1 k-point) to 3.3 min (bands at 320 k-points) on 16 vCPUs (AMD EPYC), summing to 17 min.", "BoltzTraP2, band interpolation and Boltzmann transport (26 atoms, 8 bands, 841 irreducible k-points): 25 s on 4 vCPUs (Intel Xeon).", "Together these used 4.7 vCPU-hours."]}}